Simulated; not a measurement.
{"formula": "CuSe2", "space_group": "Pnnm", "property": "surface energy and work function", "of": {"face": "(0 1 0)", "termination": "Se, with Cu at 0.70 Å beneath it as cut"}, "method": {"name": "r²SCAN on a slab", "program": "dft", "known_error": "In our r²SCAN tests, work functions were 0.2 eV too low on average and up to 0.7 (37 faces of 16 crystals), and five elements' mean surface energies within 21% of measurement; compounds' are untested."}, "notes": ["The surface stress is rough: in our test on one face of a metal, it went from 0.8 to 1.9 N/m with the mesh and the thickness.", "The cut breaks 10.6 Cu–Se (2.57 Å) bonds per nm², for the two new faces together.", "The slab is bare and stoichiometric. A learned potential (PET-OMat) chose its cut and starting positions, from which r²SCAN relaxed it. A reconstruction may have been missed, and no other thickness was tried."], "caution": "Some of these results are doubtful; see the notes after them.", "structure": {"cell": {"a": 5.023, "b": 6.202, "c": 3.769}, "sites": [["Cu", "2a", 0, 0, 0], ["Se", "4g", 0.1858, 0.3865, 0]], "relaxed_in": "r²SCAN", "starting_structure": "a measured one from the Crystallography Open Database", "slab": {"atoms": 18, "thickness_A": 18.6, "surface_cell": {"a": 3.77, "b": 5.02, "gamma": 90.0}}}, "values": {"surface_energy_J_per_m2": 0.23, "work_function_eV": 5.19, "tensile_surface_stress_averaged_over_directions_N_per_m": 1.6, "outer_atoms_move_out_from_slab_middle_A": {"Se": 0.05}}, "ground_state": {"method": "r²SCAN", "program": "dft", "energy_above_hull_meV_per_atom": 2, "magnetic_order": "none"}, "notes_on_the_results": {"notes": ["The atoms of so soft a crystal can stay where the learned potential left them, with forces under the limit, so the outer atoms' moves are unsure."]}, "run_times": {"this_property": ["The learned potential PET-OMat, first guess at the structure, which DFT may not use (6 atoms): 8 s on 4 vCPUs (Intel Xeon).", "The learned potential PET-OMat, screening and relaxations of candidate slabs, 3 runs (at most 112 atoms): from 27 s (1 face) to 3.6 min (13 faces) on 16 vCPUs, summing to 4.5 min.", "r²SCAN relaxation in a fixed cell, 3 runs (cell with vacuum): from 39 s (18 atoms, 60 k-points, 4 steps) to 2.7 min (30 atoms, 36 k-points, 4 steps) on 16 vCPUs (AMD EPYC), summing to 4.1 min.", "r²SCAN single point, 6 runs: from 10 s (6 atoms, 1,755 k-points) to 45 s (18 atoms, 165 k-points, cell with vacuum) on 16 vCPUs (AMD EPYC), summing to 2.8 min.", "Together these used 3.0 vCPU-hours.", "These runs were for 3 cuts of its faces together."]}}